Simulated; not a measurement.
{"formula": "KTa(AsO4)2", "space_group": "C2/m", "property": "effective masses", "method": {"name": "r²SCAN without spin–orbit coupling or phonons, as the bare bands' conductivity masses, averaged over each edge's carriers at 300 K", "program": "The DFT code and BoltzTraP2 26.3.1", "known_error": "We have no test on bands as narrow as its holes', whose masses depend strongly on the functional, and whose real carriers often hop as small polarons, while in our tests the electrons' masses of 12 semiconductors were 8% off HSE06's."}, "notes": ["A carrier's mass is the harmonic mean over directions.", "The distance to the next band is the least at one k-point, among the states within 0.1 eV of the edge.", "Spin–orbit coupling on its heavy atoms can change the masses markedly.", "Coordinates of k are in the reciprocal axes of the conventional cell.", "The remaining notes are on the crystal's structure and ground state.", "In a wide-gap oxide of Ti, V, Nb, Ta, Mo or W, the gap in r²SCAN is typically 0 to 15% below the measured edge of absorption, by our tests."], "values": {"electron_mass_mₑ": 1.1, "electron_masses_by_direction_mₑ": {"along b": 0.61, "along a": 0.89, "normal to the ab plane": 14}, "electron_density_of_states_mass_mₑ": 1.6, "effective_density_of_conduction_states_at_300_K_per_cm3": 4.9e+19, "conduction_bottom_at": "zone-boundary point k = (1, 0, −0.5)", "distance_to_the_next_conduction_band_eV": 0.78, "hole_mass_mₑ": 5.3, "hole_masses_by_direction_mₑ": {"at 19° from [10−1]": 3.5, "along b": 4.7, "at 15° from [101]": 15}, "hole_density_of_states_mass_mₑ": 6.2, "effective_density_of_valence_states_at_300_K_per_cm3": 3.9e+20, "valence_top_at": "zone-boundary point k = (1, 0, 0)", "distance_to_the_next_valence_band_eV": 0.06}, "structure": {"cell": {"a": 8.63, "b": 5.472, "c": 8.08, "beta": 93.88}, "sites": [["K", "2a", 0, 0, 0], ["Ta", "2c", 0, 0, 0.5], ["As", "4i", 0.3652, 0, 0.7134], ["O", "4i", 0.2227, 0, 0.5561], ["O", "4i", 0.3091, 0, 0.901], ["O", "8j", 0.0232, 0.2518, 0.3273]], "relaxed_in": "r²SCAN", "starting_structure": "a calculated one, made by putting other elements into a structure from the Materials Project or the Crystallography Open Database and relaxing it with the learned potential PET-OMat"}, "ground_state": {"method": "r²SCAN", "program": "dft", "energy_above_hull_meV_per_atom": 2, "magnetic_order": "none"}, "run_times": {"this_property": ["r²SCAN single point with band energies (12 atoms, 48 k-points, bands at 82 k-points): 27 s on 4 vCPUs (Intel Xeon).", "r²SCAN single point with band energies, 4 runs (12 atoms, 48 k-points): from 10 s (bands at 282 k-points) to 19 s (bands at 320 k-points) on 16 vCPUs (Intel Xeon), summing to 53 s.", "BoltzTraP2, band interpolation and Boltzmann transport (12 atoms, 5 bands, 590 irreducible k-points): 6 s on 4 vCPUs (AMD EPYC).", "Together these used 16 vCPU-minutes."]}}